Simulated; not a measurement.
{"formula": "La2Pt2Te", "space_group": "P4/mbm", "property": "relaxed structure and formation energy", "method": {"name": "r²SCAN+rVV10", "program": "our DFT code"}, "notes": ["A learned potential took the relaxation's first steps, and DFT finished it. No distortion of lower symmetry was looked for, except any that an order of spins or orbitals brings, so the crystal may be unstable against one.", "The values with spin–orbit coupling rest on a further run, with no atom moved. All the others leave it out. In our tests on six compounds, our DFT code and VASP differed by 0.01 eV per atom on average in the coupling's effect on the formation energy.", "The hull is built from a list of measured and predicted phases of these elements, in the same method. Most of those were relaxed by a learned potential and then loosely by DFT, which in a few left the potential's cell as it was.", "In our tests the cohesive energies of 22 transition metals missed by 0.4 eV per atom on average, and a compound carries its elements' errors in proportion.", "The states at the Fermi level are averaged over about 0.1 eV.", "The formation energy is relative to double hcp La, fcc Pt and trigonal Te.", "Our list of phases has no other structure of this formula, so none was compared."], "values": {"formation_energy_eV_per_atom": -1.34, "energy_above_hull_meV_per_atom": 88, "cohesive_energy_eV_per_atom": 5.98, "band_gap_eV": 0.0, "states_at_fermi_level_per_eV_per_atom": 0.3, "unenhanced_sommerfeld_coefficient_mJ_per_K2_per_mol_of_atoms": 0.71, "density_g_per_cm3": 10.63, "volume_Å3_per_atom": 24.86, "magnetic_order": "none", "formation_energy_with_spin_orbit_eV_per_atom": -1.297, "band_gap_with_spin_orbit_eV": 0.0, "states_at_fermi_level_with_spin_orbit_per_eV_per_atom": 0.31, "dimensions_of_bonding": 3, "is_polar": false, "nearest_neighbours_Å": {"Pt–Pt": 2.76, "La–Pt": 2.99, "Pt–Te": 3.17}, "neighbours": {"La": "6 Pt (2 at 2.99 and 4 at 3.12 Å), 4 Te at 3.53 Å and 3 La (2 at 3.90 and 1 at 4.01 Å)", "Pt": "1 Pt at 2.76 Å, 6 La (2 at 2.99 and 4 at 3.12 Å) and 2 Te at 3.17 Å", "Te": "4 Pt at 3.17 Å and 8 La at 3.53 Å"}, "lowest_mixture_of_other_formulas": [{"formula": "LaPt2", "space_group": "Fd-3m", "share_of_atoms": 0.6, "formation_energy_eV_per_atom": -1.15, "structure_is_from": "the Materials Project"}, {"formula": "LaTe", "space_group": "Fm-3m", "share_of_atoms": 0.4, "formation_energy_eV_per_atom": -1.842, "structure_is_from": "the Materials Project"}], "energy_above_that_mixture_meV_per_atom": 88}, "structure": {"cell": {"a": 7.985, "c": 3.898}, "sites": [["La", "4g", 0.1776, 0.6776, 0], ["Pt", "4h", 0.3779, 0.8779, 0.5], ["Te", "2b", 0, 0, 0.5]], "relaxed_in": "r²SCAN+rVV10", "before_relaxation": {"source": "a calculated one from the Alexandria database", "space_group": "P4/mbm", "cell": {"a": 8.029, "c": 3.933}, "sites": [["La", "4g", 0.1769, 0.6769, 0], ["Pt", "4h", 0.3774, 0.8774, 0.5], ["Te", "2b", 0, 0, 0.5]]}}, "notes_on_the_results": {"notes": ["Through its 4 Te, La shares edges with 8 La, and corners with 12 La (La–Te–La 108 to 180°). That count leaves out Pt.", "No lower state came from starting with parallel spins."], "on_the_method": {"known_error": "On compounds with a large volume per atom in our tests, it missed measured formation enthalpies by 0.06 eV per atom and volumes by 1.7% on average. Its competing phases and elements may have used any of our builds. Put on one zero, their energies agreed within 0.13 meV per atom in nine of ten, but about one magnetic run in fifty ended in another state."}}, "run_times": {"relaxation_and_ground_state": ["The learned potential PET-MAD, first guess at the structure, which DFT may not use (10 atoms): 8 s on 4 vCPUs (AMD EPYC).", "Our DFT code, r²SCAN+rVV10 single point, 5 runs (10 atoms): from 15 s (32 k-points, spin-polarised) to 29 s (160 k-points, spin-polarised, light settings) on 4 vCPUs (AMD EPYC), summing to 97 s.", "Our DFT code, r²SCAN+rVV10 relaxation, 2 runs (10 atoms): 13 s (160 k-points, 5 steps) and 16 s (350 k-points, 4 steps) on 16 vCPUs (AMD EPYC).", "Our DFT code, r²SCAN+rVV10 single point with band energies (10 atoms, 180 k-points, bands at 109 k-points): 14 s on 16 vCPUs (AMD EPYC).", "Our DFT code, r²SCAN+rVV10 single point with density of states (10 atoms, 108 k-points, 864-point k-mesh for the density of states): 12 s on 16 vCPUs (AMD EPYC).", "Our DFT code, r²SCAN+rVV10+SOC single point with density of states (10 atoms, 108 k-points, 864-point k-mesh for the density of states): 41 s on 16 vCPUs (AMD EPYC).", "Together these used 33 vCPU-minutes."]}}